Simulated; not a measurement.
{"material": "amorphous Ge₀.₉Si₀.₁O₁.₇₁N₀.₁₉ on GaN", "family": "amorphous insulators on GaN and silicon carbide", "design": {"channel": "GaN", "host": "Ge", "guest": "Si", "share": 0.1, "nitrogen": 0.1}, "what": "one cell of amorphous Ge₀.₉Si₀.₁O₁.₇₁N₀.₁₉", "formula": "Ge36N8O68Si4", "method": "Quenched from the melt with the learned potential PET-MAD, which also gave the vibrations, and relaxed with its cell in r²SCAN (our DFT code). The gap with vibrations is from one snapshot, so its difference from the gap at rest is noisy. A gap is at Γ. It passes over one filled level for every 20 anions, and up to as many empty ones that are spread over fewer than ten atoms. The optical permittivity is from r²SCAN in VASP.", "check_against_measurements": {"summary": "Barriers for holes were compared with 18 photoemission values from three groups, mostly of simple oxides on GaN. A change of insulator within one group's values was 0.63 eV off, against 1.03 eV for predicting no change, but among the metal oxides alone it was hardly better than predicting no change. Barriers for electrons failed the same check (1.6 eV off, no better than no change), and oxynitrides, the interface's own dipole and the other properties are unchecked.", "properties": {"barrier for holes": {"bar": "missed, with an error in a change of 0.63 eV, where 0.5 was allowed and predicting no change gives 1.03", "least_change_taken_as_resolved": "0.65 eV"}}, "failed": {"barrier for electrons": "an error in a change of 1.63 eV, against a bar of 0.50 and 1.60 for predicting no change"}}, "known_limit": "Against 12 measured cases on GaN and SiC, ten of this method's conduction edges were within about 0.8 eV, as often high as low. MgO's was about 3 eV too low, and that of an oxide of Al and Ti 1.5 eV too high. So a change in the barrier for electrons between insulators was no better than predicting none.", "caveats": ["By our own rule, a cell is partly crystallised if its cations' strongest Bragg peak is over half a perfect crystal's. Glassy ones have 0.15 to 0.4 of it, and some lie between.", "The hybrid's gaps of these glasses can miss those of real films by about 2 eV either way. Silica's is 9.9 eV against a measured 8.9 (Afanas'ev and Stesmans, 2000), and MgO's barriers on GaN are 2.3 eV for holes and 0.1 for electrons, against a measured 1.2 and 2.8 (Supardan and colleagues, 2019)."], "quench_ps": 14.7, "partly_crystallised": false, "density_g_cm3": 3.612, "optical_permittivity_zz": 2.813, "gap_ev": {"r2scan": 3.244, "hse06": 4.262, "dielectric_dependent_pbe0": 5.968, "dielectric_dependent_pbe0_with_vibrations": 5.768}, "cations": {"Ge": {"anions_around": 3.944, "median_bond_angstrom": 1.754}, "Si": {"anions_around": 4.0, "median_bond_angstrom": 1.619}}, "largest_force_left_ev_angstrom": 0.058, "structure_from_learned_potential": {"lattice_angstrom": [[12.159, 0.0, 0.0], [0.0, 12.159, 0.0], [0.0, 0.0, 12.159]], "sites_fractional": [["Ge", 0.6546, 0.753, 0.9985], ["O", 0.0506, 0.2066, 0.5668], ["O", 0.9338, 0.5869, 0.1743], ["O", 0.5959, 0.5468, 0.4336], ["O", 0.3093, 0.463, 0.4323], ["O", 0.2662, 0.8807, 0.8226], ["Ge", 0.2419, 0.4078, 0.3168], ["Ge", 0.8034, 0.1791, 0.9506], ["O", 0.7905, 0.1255, 0.8184], ["Ge", 0.4682, 0.7034, 0.1642], ["O", 0.7822, 0.4993, 0.5554], ["O", 0.7765, 0.075, 0.0439], ["Ge", 0.4643, 0.9251, 0.0185], ["Si", 0.6531, 0.6406, 0.3546], ["O", 0.2774, 0.4774, 0.0012], ["O", 0.221, 0.3401, 0.6081], ["O", 0.8465, 0.3134, 0.6902], ["Si", 0.4417, 0.0579, 0.2263], ["O", 0.7539, 0.7446, 0.6559], ["O", 0.942, 0.2127, 0.9659], ["Ge", 0.1763, 0.7134, 0.6497], ["Ge", 0.4851, 0.4898, 0.7508], ["O", 0.706, 0.1722, 0.4344], ["O", 0.6859, 0.7446, 0.4313], ["Ge", 0.6653, 0.3225, 0.109], ["Ge", 0.7844, 0.5605, 0.1541], ["O", 0.0882, 0.3567, 0.0479], ["N", 0.5198, 0.7896, 0.051], ["O", 0.1368, 0.6865, 0.7855], ["O", 0.5604, 0.6772, 0.2677], ["O", 0.6939, 0.948, 0.5201], ["O", 0.7086, 0.8833, 0.9753], ["O", 0.5216, 0.3248, 0.088], ["O", 0.4725, 0.9766, 0.8813], ["Ge", 0.361, 0.9839, 0.7892], ["Ge", 0.1534, 0.4813, 0.0742], ["O", 0.3831, 0.4985, 0.6502], ["O", 0.2759, 0.1053, 0.7947], ["O", 0.0749, 0.5745, 0.9946], ["Ge", 0.0173, 0.5537, 0.2802], ["Ge", 0.0651, 0.6938, 0.9111], ["O", 0.335, 0.3939, 0.2101], ["Ge", 0.0773, 0.86, 0.452], ["O", 0.595, 0.5663, 0.6817], ["N", 0.1139, 0.8079, 0.9933], ["O", 0.8617, 0.0314, 0.3511], ["Ge", 0.6226, 0.1899, 0.3196], ["Ge", 0.6692, 0.8117, 0.5542], ["O", 0.3222, 0.9089, 0.0444], ["O", 0.9165, 0.9245, 0.9739], ["Ge", 0.4433, 0.3016, 0.2057], ["Ge", 0.2565, 0.8208, 0.9543], ["Ge", 0.0304, 0.3156, 0.922], ["Ge", 0.856, 0.4529, 0.6697], ["O", 0.8219, 0.4948, 0.0208], ["Ge", 0.6418, 0.4624, 0.5382], ["N", 0.1243, 0.2486, 0.8278], ["O", 0.764, 0.6003, 0.2964], ["Ge", 0.2685, 0.286, 0.7804], ["Ge", 0.6979, 0.6488, 0.7461], ["Ge", 0.5558, 0.2935, 0.626], ["O", 0.1943, 0.2779, 0.3696], ["Ge", 0.3525, 0.3913, 0.5536], ["O", 0.3799, 0.1732, 0.2013], ["O", 0.3131, 0.7523, 0.6377], ["O", 0.4479, 0.5391, 0.8778], ["O", 0.9661, 0.4269, 0.8518], ["O", 0.6999, 0.2143, 0.2005], ["O", 0.0332, 0.9686, 0.1732], ["N", 0.913, 0.3624, 0.2854], ["N", 0.1456, 0.497, 0.2313], ["O", 0.0552, 0.4126, 0.4613], ["O", 0.4201, 0.8434, 0.4438], ["O", 0.3471, 0.9761, 0.2709], ["O", 0.3488, 0.7483, 0.2318], ["O", 0.4398, 0.5812, 0.0937], ["Ge", 0.0509, 0.5393, 0.5281], ["O", 0.5056, 0.0209, 0.114], ["O", 0.0666, 0.9982, 0.4907], ["Si", 0.3696, 0.5726, 0.9806], ["Si", 0.8038, 0.9456, 0.0431], ["O", 0.7001, 0.4428, 0.1773], ["O", 0.5403, 0.0717, 0.3157], ["O", 0.9793, 0.5224, 0.651], ["O", 0.3958, 0.9707, 0.6508], ["O", 0.5445, 0.3596, 0.7599], ["O", 0.7286, 0.6799, 0.093], ["O", 0.0537, 0.0327, 0.7286], ["O", 0.0743, 0.7914, 0.58], ["O", 0.9244, 0.6757, 0.8838], ["O", 0.8172, 0.8987, 0.1691], ["O", 0.9714, 0.8336, 0.356], ["O", 0.646, 0.1848, 0.652], ["O", 0.175, 0.5906, 0.5733], ["Ge", 0.007, 0.0739, 0.5972], ["Ge", 0.4127, 0.8415, 0.5865], ["O", 0.7187, 0.2906, 0.9787], ["N", 0.8583, 0.0886, 0.5927], ["O", 0.5313, 0.3039, 0.3221], ["N", 0.9086, 0.2807, 0.3221], ["Ge", 0.3291, 0.8492, 0.3326], ["O", 0.7946, 0.5354, 0.7818], ["Ge", 0.7851, 0.1807, 0.687], ["Ge", 0.1293, 0.0993, 0.8319], ["Ge", 0.9211, 0.9335, 0.263], ["Ge", 0.7802, 0.0518, 0.4687], ["N", 0.4311, 0.2687, 0.5593], ["O", 0.3075, 0.6871, 0.9525], ["O", 0.5438, 0.7957, 0.6242], ["O", 0.0027, 0.6116, 0.4098], ["Ge", 0.0461, 0.9375, 0.0309], ["O", 0.1208, 0.0411, 0.9626], ["O", 0.6447, 0.6865, 0.8704], ["Ge", 0.1331, 0.2965, 0.4998], ["Ge", 0.8902, 0.5369, 0.9081], ["O", 0.1974, 0.8259, 0.3829]]}, "structure_after_r2scan": {"lattice_angstrom": [[12.555, 0.232, 0.106], [0.232, 12.402, 0.417], [0.106, 0.417, 11.612]], "sites_fractional": [["Ge", 0.6532, 0.7623, 0.9994], ["O", 0.102, 0.1709, 0.5709], ["O", 0.9256, 0.5874, 0.1925], ["O", 0.5871, 0.5775, 0.4603], ["O", 0.3057, 0.468, 0.4352], ["O", 0.2437, 0.8892, 0.8038], ["Ge", 0.242, 0.4204, 0.3131], ["Ge", 0.8121, 0.1858, 0.9596], ["O", 0.8094, 0.1368, 0.8222], ["Ge", 0.4574, 0.7101, 0.1604], ["O", 0.7788, 0.5019, 0.5628], ["O", 0.7816, 0.0714, 0.0475], ["Ge", 0.4489, 0.9235, 0.9967], ["Si", 0.6407, 0.6581, 0.3589], ["O", 0.2647, 0.5032, 0.9936], ["O", 0.2401, 0.3264, 0.6228], ["O", 0.8618, 0.3235, 0.6965], ["Si", 0.4466, 0.0651, 0.1979], ["O", 0.7433, 0.7277, 0.646], ["O", 0.9449, 0.2171, 0.9809], ["Ge", 0.1907, 0.6997, 0.6555], ["Ge", 0.4829, 0.484, 0.7625], ["O", 0.6866, 0.1489, 0.4399], ["O", 0.6664, 0.7724, 0.4147], ["Ge", 0.6764, 0.339, 0.1122], ["Ge", 0.7894, 0.5648, 0.167], ["O", 0.1029, 0.3565, 0.0364], ["N", 0.518, 0.7982, 0.0466], ["O", 0.1493, 0.6946, 0.8003], ["O", 0.5468, 0.6827, 0.268], ["O", 0.7221, 0.9403, 0.5523], ["O", 0.7095, 0.8886, 0.9717], ["O", 0.537, 0.3484, 0.0865], ["O", 0.4544, 0.9668, 0.8477], ["Ge", 0.34, 0.9831, 0.7631], ["Ge", 0.1469, 0.4814, 0.0753], ["O", 0.3883, 0.495, 0.654], ["O", 0.2604, 0.1049, 0.7762], ["O", 0.0546, 0.5702, 0.9905], ["Ge", 0.9895, 0.499, 0.3047], ["Ge", 0.0554, 0.7007, 0.9126], ["O", 0.3422, 0.3961, 0.211], ["Ge", 0.0761, 0.8565, 0.4476], ["O", 0.5957, 0.5594, 0.6973], ["N", 0.1089, 0.8045, 0.9957], ["O", 0.8457, 0.0202, 0.3459], ["Ge", 0.6201, 0.1776, 0.3124], ["Ge", 0.6648, 0.8151, 0.5527], ["O", 0.3116, 0.9092, 0.0257], ["O", 0.9139, 0.9219, 0.9669], ["Ge", 0.45, 0.3083, 0.1994], ["Ge", 0.2449, 0.822, 0.9424], ["Ge", 0.0307, 0.3143, 0.922], ["Ge", 0.864, 0.464, 0.6785], ["O", 0.8251, 0.5007, 0.0281], ["Ge", 0.6425, 0.48, 0.5568], ["N", 0.1168, 0.245, 0.8219], ["O", 0.7467, 0.6052, 0.3089], ["Ge", 0.2637, 0.2749, 0.7887], ["Ge", 0.6961, 0.6402, 0.7555], ["Ge", 0.5643, 0.3068, 0.6323], ["O", 0.1919, 0.2988, 0.3832], ["Ge", 0.3595, 0.3927, 0.5571], ["O", 0.3937, 0.1851, 0.1755], ["O", 0.3237, 0.7363, 0.6423], ["O", 0.4478, 0.5402, 0.8877], ["O", 0.9658, 0.4303, 0.8496], ["O", 0.7068, 0.2207, 0.2016], ["O", 0.0186, 0.9635, 0.1738], ["N", 0.95, 0.2418, 0.2388], ["N", 0.1412, 0.4957, 0.2277], ["O", 0.0428, 0.3969, 0.546], ["O", 0.41, 0.8321, 0.4295], ["O", 0.3559, 0.9874, 0.2532], ["O", 0.3387, 0.7622, 0.2203], ["O", 0.4247, 0.59, 0.1026], ["Ge", 0.0589, 0.5391, 0.5447], ["O", 0.4894, 0.0283, 0.0731], ["O", 0.0341, 0.9837, 0.4899], ["Si", 0.3628, 0.5834, 0.9823], ["Si", 0.8028, 0.9427, 0.0391], ["O", 0.7068, 0.4473, 0.1901], ["O", 0.5492, 0.0642, 0.2817], ["O", 0.9612, 0.5589, 0.6521], ["O", 0.3696, 0.9641, 0.6192], ["O", 0.5431, 0.3556, 0.7758], ["O", 0.7264, 0.6818, 0.0938], ["O", 0.0385, 0.0284, 0.7369], ["O", 0.0961, 0.7807, 0.5773], ["O", 0.9235, 0.6819, 0.8738], ["O", 0.8152, 0.8858, 0.1702], ["O", 0.9685, 0.8229, 0.3645], ["O", 0.6637, 0.2071, 0.6565], ["O", 0.1784, 0.5699, 0.6104], ["Ge", 0.0063, 0.0736, 0.5935], ["Ge", 0.4077, 0.8336, 0.5776], ["O", 0.7314, 0.3004, 0.9791], ["N", 0.8663, 0.115, 0.5794], ["O", 0.5276, 0.2867, 0.3245], ["N", 0.9901, 0.2013, 0.3135], ["Ge", 0.3218, 0.8631, 0.3169], ["O", 0.7955, 0.5366, 0.795], ["Ge", 0.7991, 0.1999, 0.6847], ["Ge", 0.1183, 0.0989, 0.8254], ["Ge", 0.911, 0.9215, 0.2667], ["Ge", 0.7837, 0.0488, 0.4767], ["N", 0.4476, 0.2779, 0.5629], ["O", 0.3238, 0.7049, 0.9383], ["O", 0.5388, 0.8079, 0.6219], ["O", 0.044, 0.5986, 0.409], ["Ge", 0.0376, 0.9317, 0.0297], ["O", 0.1144, 0.0345, 0.9634], ["O", 0.6376, 0.6998, 0.8694], ["Ge", 0.1387, 0.2972, 0.5224], ["Ge", 0.9066, 0.5423, 0.9192], ["O", 0.1906, 0.8681, 0.363]]}, "run_times": ["r²SCAN and HSE06 on the channel's crystal in our DFT code (4 atoms): 11 s on 16 vCPUs (Intel Xeon).", "melt, quench and vibrations of the glass with PET-MAD, 6 runs (116 atoms): 1,090 to 1,237 s each on 4 vCPUs (Intel Xeon).", "r²SCAN relaxation of the glass in our DFT code, 5 runs (116 atoms): 150 to 1,879 s each on 16 vCPUs (AMD EPYC, Intel Xeon).", "levels of the glass in our DFT code, once with HSE06 and twice with dielectric-dependent PBE0, 5 runs (116 atoms): 372 to 1,579 s each on 16 vCPUs (AMD EPYC, Intel Xeon).", "r²SCAN relaxation of the glass in our DFT code, with no result: 392 s on 16 vCPUs (AMD EPYC).", "melt and quench of the insulator on the channel with PET-MAD, 10 runs (296 atoms): 644 to 1,488 s each on 16 vCPUs (AMD EPYC, Intel Xeon).", "r²SCAN relaxation of the stack in our DFT code, 10 runs (386 atoms): 300 to 1,223 s each on 16 vCPUs (AMD EPYC)."]}